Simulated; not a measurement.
{"formula": "LiRuF6", "space_group": "R-3", "property": "Mössbauer parameters", "of": {"nucleus": "99Ru"}, "method": {"name": "r²SCAN", "program": "dft", "known_error": "In our tests its isomer shifts missed 11 measured ones by 0.06 mm/s on average, of a range of 1.9."}, "notes": ["The parameters are for atoms at rest. Velocities are for the γ ray of 89.4 keV. The coupling is eQVzz, for the excited level's tabulated quadrupole moment Q of +231 mb (Stone, IAEA, INDC(NDS)-0833, 2021).", "The hyperfine field rests on the calculated magnetic order, leaves out its orbital and dipolar parts, which can be as large, and isn't given as a value. In our tests on two oxides, with parallel spins, it was 0.9 and 2.9 times the measured one.", "The isomer shift is against Ru metal, from the density at the nucleus by a straight line that is fitted to the measured shifts of 11 sites. Four of those are complex ions, which we calculated in salts of our own choice. We haven't compared this nucleus's calculated couplings with measured ones.", "The gradients are those of the magnetic state, whose order, uneven filling of the orbitals or slight distortion can give a site a gradient or an asymmetry that the structure's symmetry forbids.", "The gradient at Ru depends on how its open d shell is filled, which spin–orbit coupling, left out here, can change. In our tests on four salts of Fe with nearly degenerate d orbitals, the splittings were mostly 1.6 to 3 times too large.", "The remaining notes are on the crystal's structure and ground state.", "r²SCAN can choose the wrong magnetic order, or give one to a crystal that really has none."], "caution": "The crystal's structure or ground state is in some doubt; see the notes after the results.", "values": {"sites": {"Ru": {"isomer_shift_mm_per_s": 0.08, "quadrupole_coupling_mm_per_s": -0.03, "Vzz_1e21_V_per_m2": -0.4, "asymmetry": 0.11, "Vzz_axis": "along c", "contact_hyperfine_field_T": null}}}, "structure": {"cell": {"a": 5.026, "c": 13.505}, "sites": [["Li", "3a", 0, 0, 0], ["Ru", "3b", 0, 0, 0.5], ["F", "18f", 0.0141, 0.3831, 0.2467]], "relaxed_in": "r²SCAN", "starting_structure": "a calculated one from the Materials Project"}, "ground_state": {"method": "r²SCAN", "program": "dft", "energy_above_hull_meV_per_atom": 0, "magnetic_order": "antiferromagnetic"}, "notes_on_the_results": {"notes": ["At Ru the calculation gives a contact hyperfine field of size 57.3 T.", "By Löwdin's projections, Ru's d orbitals hold 5.55 electrons, and dxy + dx²−y² − (dxz + dyz)/2 − dz² is 0.00, with z along the axis of Vzz. These counts move charge from anions to cations, so they compare only between sites with like neighbours, and to about 0.03 electron. A positive imbalance makes Vzz more positive, but uneven p orbitals, which aren't counted, often outweigh it.", "The remaining notes are on the crystal's structure and ground state.", "Without a U, the gap in r²SCAN of a compound with moments on an open d shell can be several times too narrow.", "The ground state leaves out spin–orbit coupling, which is strong on Ru, and can change or remove the moments, and with them the order and any gap."]}, "run_times": {"this_property": ["r²SCAN single point with electric field gradients (16 atoms, 216 k-points, spin-polarised): 14 s on 16 vCPUs (AMD EPYC).", "r²SCAN single point (16 atoms, 216 k-points, spin-polarised): 24 s on 16 vCPUs (AMD EPYC).", "Together these used 10 vCPU-minutes."]}}